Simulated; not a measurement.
{"material": "amorphous Ti₇₂Al₂₂Zr₆ oxide", "family": "amorphous high-κ oxides", "design": {"base": "Ti", "second": "Zr", "second_percent": 6, "third": "Al", "third_percent": 22, "fourth": null, "fourth_percent": 0, "nitrogen": 0}, "nominal_atomic_percent": {"Al": 7.61, "O": 65.4, "Ti": 24.91, "Zr": 2.08}, "method": "One cell of this glass, which learned potentials quenched from the melt and DFT then relaxed. One cell's values scatter about the glass's. Springs kept the hot anions from pairing. So fast a quench leaves more disorder than a real glass has, and the composition may really crystallise or unmix. VASP then calculated the cells in r²SCAN+rVV10 at one k-point, without spin. A cell counts as relaxed if no force is over 0.15 eV/Å. A learned potential proposes how the ions follow a strain or a field, and directions in which it slides are pinned. That can leave one cell's modulus a fifth too high. The moduli are Voigt's averages, an upper bound. Neighbours are counted within 1.32 times the cation's usual distance to its three nearest anions, and their means are over the cations. The mean bond length averages each kind of bond's median. The formation energy is from the elements' crystals and molecules, whose runs had their own cutoff and k-meshes, with no correction. The electrons' responses are plain r²SCAN's. The spectrum is of independent electrons on a finer mesh, with the empty bands raised by HSE06's shift. Tauc's line is fitted where α is 30,000 to 200,000 per cm, and no gap is given where it ends well below the cells' lowest transitions. The index is at 633 nm, from ε∞ in a finite field, with that spectrum's dispersion.", "check_against_measurements": {"summary": "Against measurements on dense films and bulk glasses of oxides and oxynitrides, this method's mean error, and its root-mean-square error in a change, were: density 1% low and 5% (45 cases); Young's modulus 18% low and 21% (29 cases); index 1% high and 3% (34 cases); dielectric constant κ 3% low and 37% (76 cases); Tauc gap 13% low and 23% (31 cases, and 1 with no value). Over amorphous materials of all sorts, they were 1% high and 2% for 50 bond lengths, and 1% high and 13% for 53 coordination numbers. No formation energy or thermal conductivity was compared.", "properties": {"density": {"bar": "met", "least_change_taken_as_resolved": "12%"}, "Young's modulus": {"bar": "missed, with an error in a change of 21% (23% among films), against a bar of 11% and 64% for predicting no change", "least_change_taken_as_resolved": "26%"}, "refractive index": {"bar": "missed, with an error in a change of 4.1% among films, against a bar of 3.5% and 19% for predicting no change", "least_change_taken_as_resolved": "7%"}, "dielectric constant κ": {"bar": "missed, with an error in a change of 37% (45% among films), against a bar of 15% and 90% for predicting no change", "least_change_taken_as_resolved": "57%"}, "Tauc gap": {"bar": "missed, with an error in a change of 23%, against a bar of 9% and 39% for predicting no change", "least_change_taken_as_resolved": "26%"}, "mean bond length": {"bar": "missed, with an error in a change of 2.7% among films, against a bar of 2% and 22% for predicting no change", "least_change_taken_as_resolved": "4%"}, "mean coordination number": {"bar": "missed, with an error in a change of 13% (15% among films), against a bar of 10% and 69% for predicting no change", "least_change_taken_as_resolved": "17%"}}}, "atoms_in_the_cell": {"Al": 8, "O": 66, "Ti": 25, "Zr": 2}, "density_g_per_cm3": 3.909, "youngs_modulus_gpa": 131.931, "mean_coordination": 5.457, "mean_bond_length_angstrom": 1.928, "formation_energy_ev_per_atom": -3.292, "static_dielectric_constant": 22.843, "refractive_index": 2.261, "tauc_gap_ev": 4.052, "bulk_modulus_gpa": 112.438, "shear_modulus_gpa": 50.57, "electronic_dielectric_constant": 4.838, "hse06_gap_between_levels_at_gamma_ev": 4.107, "failures": [], "structure_from_the_learned_potential": {"cubic_cell_side_angstrom": 10.408, "positions_angstrom": {"Al": [[9.57, 6.695, 0.549], [8.913, 0.318, 3.837], [0.606, 9.197, 1.848], [0.568, 1.945, 1.911], [0.963, 0.702, 9.752], [2.348, 4.564, 2.058], [6.755, 4.215, 9.377], [3.252, 8.893, 9.128]], "O": [[2.301, 1.664, 8.916], [8.598, 8.368, 7.777], [6.234, 8.418, 6.4], [2.561, 6.184, 7.935], [3.795, 4.257, 3.115], [2.541, 0.986, 3.915], [4.845, 2.115, 0.222], [7.44, 2.457, 6.253], [7.746, 1.627, 3.681], [9.52, 7.835, 5.018], [4.752, 6.454, 4.801], [7.5, 6.307, 5.982], [0.271, 2.347, 10.379], [6.722, 0.384, 9.264], [4.428, 9.702, 4.84], [4.385, 0.6, 2.216], [6.112, 8.014, 8.887], [9.49, 6.675, 2.439], [0.639, 7.96, 7.292], [2.1, 6.959, 5.344], [3.69, 7.379, 10.003], [2.444, 4.406, 5.967], [9.416, 2.895, 2.097], [5.087, 6.321, 1.641], [6.474, 4.255, 4.946], [4.36, 10.223, 9.6], [5.533, 5.372, 9.821], [2.208, 6.369, 2.144], [0.825, 4.152, 8.475], [7.209, 0.987, 1.258], [2.18, 2.725, 2.027], [4.937, 5.947, 7.309], [0.936, 4.53, 3.3], [9.632, 10.388, 5.5], [4.301, 8.252, 3.077], [9.201, 4.372, 4.49], [2.884, 4.785, 0.289], [7.297, 0.139, 6.961], [7.876, 3.451, 0.075], [10.076, 4.968, 0.73], [10.295, 8.318, 0.435], [0.43, 2.735, 5.891], [10.161, 5.383, 6.431], [7.431, 9.321, 4.36], [7.801, 6.831, 0.371], [7.582, 5.244, 8.195], [5.877, 8.896, 0.991], [3.867, 9.027, 7.448], [6.805, 7.099, 3.432], [5.828, 2.97, 2.75], [2.504, 1.688, 6.344], [4.65, 1.989, 4.756], [6.13, 2.824, 8.495], [4.849, 0.912, 7.352], [7.588, 4.668, 2.409], [0.074, 1.265, 3.552], [10.063, 6.564, 9.182], [1.326, 9.015, 3.586], [9.853, 0.13, 8.899], [1.756, 9.872, 5.996], [2.545, 9.021, 1.492], [8.892, 2.977, 8.164], [1.624, 9.461, 9.23], [3.652, 3.648, 8.301], [9.308, 9.399, 2.662], [0.803, 0.385, 1.128]], "Ti": [[4.31, 1.897, 9.011], [0.997, 1.044, 5.162], [8.257, 9.16, 6.215], [3.713, 5.422, 9.325], [3.853, 2.284, 3.059], [6.123, 7.215, 0.242], [8.537, 7.886, 3.471], [3.47, 7.371, 1.563], [10.203, 8.772, 8.882], [2.073, 3.029, 7.574], [0.657, 4.358, 5.101], [6.575, 6.727, 7.465], [3.448, 5.958, 6.13], [6.396, 2.431, 4.692], [7.548, 2.639, 1.841], [0.684, 6.149, 7.825], [5.646, 8.143, 4.51], [9.402, 4.717, 2.652], [3.599, 0.09, 6.246], [5.806, 9.697, 8.013], [3.226, 9.781, 3.113], [7.555, 1.709, 8.044], [5.653, 0.256, 0.659], [9.819, 3.699, 9.738], [0.939, 8.328, 5.332]], "Zr": [[5.7, 5.162, 3.239], [8.183, 4.441, 6.32]]}}, "structure_relaxed_by_dft": {"cubic_cell_side_angstrom": 10.403, "positions_angstrom": {"Al": [[9.571, 6.692, 0.547], [8.883, 0.309, 3.841], [0.609, 9.196, 1.854], [0.561, 1.943, 1.901], [0.964, 0.692, 9.746], [2.348, 4.568, 2.067], [6.75, 4.221, 9.371], [3.254, 8.886, 9.127]], "O": [[2.299, 1.651, 8.905], [8.587, 8.325, 7.768], [6.228, 8.424, 6.397], [2.571, 6.193, 7.936], [3.789, 4.254, 3.127], [2.539, 0.99, 3.903], [4.845, 2.116, 0.225], [7.442, 2.439, 6.247], [7.742, 1.64, 3.678], [9.525, 7.828, 5.007], [4.764, 6.463, 4.81], [7.494, 6.317, 5.97], [0.267, 2.335, 10.359], [6.684, 0.411, 9.272], [4.416, 9.704, 4.838], [4.394, 0.597, 2.219], [6.111, 8.016, 8.885], [9.488, 6.671, 2.431], [0.64, 7.953, 7.28], [2.115, 6.957, 5.351], [3.703, 7.381, 10.005], [2.432, 4.412, 5.977], [9.415, 2.897, 2.085], [5.085, 6.319, 1.646], [6.473, 4.248, 4.95], [4.351, 10.216, 9.602], [5.531, 5.37, 9.822], [2.197, 6.37, 2.17], [0.83, 4.15, 8.48], [7.217, 0.99, 1.263], [2.171, 2.731, 2.014], [4.942, 5.943, 7.323], [0.933, 4.524, 3.301], [9.624, 10.385, 5.503], [4.303, 8.245, 3.072], [9.194, 4.386, 4.485], [2.883, 4.806, 0.301], [7.309, 0.114, 6.991], [7.864, 3.459, 0.077], [10.074, 4.965, 0.723], [10.294, 8.313, 0.444], [0.42, 2.73, 5.881], [10.148, 5.376, 6.438], [7.445, 9.337, 4.362], [7.803, 6.812, 0.363], [7.582, 5.24, 8.186], [5.886, 8.89, 0.998], [3.874, 9.025, 7.447], [6.805, 7.107, 3.434], [5.817, 2.974, 2.732], [2.503, 1.697, 6.329], [4.641, 2.002, 4.746], [6.121, 2.841, 8.481], [4.855, 0.91, 7.339], [7.586, 4.666, 2.417], [0.058, 1.256, 3.542], [10.081, 6.562, 9.182], [1.324, 9.027, 3.593], [9.845, 0.115, 8.895], [1.748, 9.877, 5.993], [2.54, 9.012, 1.496], [8.888, 2.964, 8.162], [1.621, 9.444, 9.229], [3.651, 3.646, 8.301], [9.304, 9.396, 2.661], [0.81, 0.383, 1.126]], "Ti": [[4.327, 1.895, 9.0], [0.976, 1.037, 5.146], [8.258, 9.144, 6.216], [3.721, 5.417, 9.319], [3.844, 2.283, 3.046], [6.124, 7.216, 0.25], [8.536, 7.885, 3.461], [3.461, 7.359, 1.563], [10.204, 8.758, 8.882], [2.07, 3.022, 7.581], [0.649, 4.352, 5.1], [6.591, 6.727, 7.465], [3.455, 5.95, 6.142], [6.389, 2.428, 4.692], [7.535, 2.644, 1.84], [0.694, 6.141, 7.814], [5.635, 8.14, 4.505], [9.41, 4.714, 2.64], [3.584, 0.107, 6.238], [5.792, 9.674, 7.998], [3.235, 9.778, 3.108], [7.537, 1.712, 8.031], [5.664, 0.259, 0.649], [9.808, 3.691, 9.729], [0.943, 8.319, 5.333]], "Zr": [[5.704, 5.161, 3.235], [8.174, 4.438, 6.303]]}}, "run_times": ["melt and quench on the learned potential PET-MAD-S 1.6 (with VASP's single points, to correct its pressure), 6 runs (99 to 104 atoms): 9,390 to 10,604 s each on 4 vCPUs (AMD EPYC).", "r²SCAN+rVV10 relaxation in VASP, 6 runs (99 to 104 atoms): 295 to 2,698 s each on 16 vCPUs (AMD EPYC, Intel Xeon).", "r²SCAN response to a field in VASP, 4 runs (101 to 104 atoms): 1,809 to 2,484 s each on 16 vCPUs (AMD EPYC).", "r²SCAN+rVV10 force constants in VASP, 4 runs (101 to 104 atoms): 826 to 5,542 s each on 16 vCPUs (AMD EPYC).", "r²SCAN+rVV10 elastic constants in VASP, 6 runs (99 to 104 atoms): 1,132 to 4,768 s each on 16 vCPUs (AMD EPYC, Intel Xeon).", "HSE06 levels in VASP, 4 runs (101 to 104 atoms): 165 to 607 s each on 16 vCPUs (AMD EPYC, Intel Xeon).", "r²SCAN optical spectrum in VASP, 4 runs (101 to 104 atoms): 522 to 1,283 s each on 16 vCPUs (AMD EPYC, Intel Xeon)."]}